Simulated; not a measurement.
{"formula": "TaMnGe", "space_group": "P-62m", "property": "vacancy", "of": {"defect": "Ta vacancy", "charge": 0}, "method": {"name": "r²SCAN supercell, relaxed in a fixed cell", "program": "dft", "known_error": "In 25 pure metals the vacancy's energy was 0.3 eV from the measured one on average and up to 1.1 eV off; no alloy or metallic compound was checked, and of magnetic compounds only two oxides, whose O vacancies were 0.3 and 0.9 eV too high."}, "notes": ["It is in a ferrimagnetic supercell of 54 atoms that repeats every 9.7 Å.", "In the compound the chemical potential of Ta is at most its element's, and wherever it is lower, the vacancy costs less by as much.", "The values leave out spin–orbit coupling.", "The remaining notes are on the crystal's structure and ground state.", "A non-collinear magnetic order, of which none was calculated, may be lower.", "r²SCAN can give a metal moments that are too large, or that the real one lacks, and can choose the wrong order.", "r²SCAN's large moments on Mn made several metals' volumes over 5% too large in our tests."], "caution": "The crystal's structure or ground state is in some doubt; see the notes after the results.", "structure": {"cell": {"a": 6.597, "c": 3.576}, "sites": [["Ta", "3f", 0.4116, 0, 0], ["Mn", "3g", 0.7469, 0, 0.5], ["Ge", "1a", 0, 0, 0], ["Ge", "2d", "1/3", "2/3", 0.5]], "relaxed_in": "r²SCAN", "starting_structure": "a calculated one from the Materials Project"}, "values": {"formation_energy_with_its_atom_put_in_its_element_eV": 2.05, "the_same_with_no_atom_moved_eV": 2.26, "element_as": "bcc Ta (space group Im-3m)", "change_of_net_moment_muB": -0.1}, "ground_state": {"method": "r²SCAN", "program": "dft", "energy_above_hull_meV_per_atom": 0, "magnetic_order": "ferrimagnetic", "kind_of_order_is_decided_in_this_method": false}, "notes_on_the_results": {"notes": ["A magnetic order or a slight distortion makes its Ta atoms unlike, and this is the cheapest that was calculated.", "Relaxing moves the nearest atoms: 5 Ge by 0.09 Å inwards on average; 6 Mn by 0.01 Å outwards on average.", "A learned potential (PET-OMat) gave DFT its first guesses, and found no other low minimum by pushing the atoms around this vacancy. Also relaxed: another Ta, 0.14 eV higher (its largest move is Ge's 0.09 Å).", "The remaining notes are on the crystal's structure and ground state.", "The magnetic order is undecided, since most of the net moment is that of Mn spins, alone or in chains or layers, on which the other spins' couplings largely cancel, and no order was obtained that differs only in that these alternate.", "In its magnetic order, a distortion shifts atoms by up to 0.02 Å, which is averaged out in the structure that is given."]}, "run_times": {"this_property": ["The learned potential PET-OMat, relaxations of a supercell with a vacancy (53 atoms, 2 defect positions): 37 s on 16 vCPUs (AMD EPYC).", "r²SCAN relaxation in a fixed cell, 3 runs (24 k-points, spin-polarised, 5 steps): from 95 s (53 atoms) to 2.4 min (54 atoms) on 16 vCPUs (AMD EPYC), summing to 5.7 min.", "r²SCAN single point (9 atoms, 1,050 k-points, spin-polarised): 5 s on one H100 GPU.", "r²SCAN single point (9 atoms, 144 k-points, spin-polarised): 48 s on 4 vCPUs (Intel Xeon Platinum 8488C).", "r²SCAN single point, 4 runs (53 atoms, spin-polarised): from 53 s (24 k-points) to 8.4 min (175 k-points) on 16 vCPUs (AMD EPYC), summing to 16 min.", "Together these used 5.9 vCPU-hours and 5 s of an H100.", "Its runs, timed or not, include those on the perfect crystal, but not any shared ones behind its element's energy."]}}